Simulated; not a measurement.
{"formula": "ScPSe2S2", "space_group": "P-1", "property": "electric field gradients and quadrupole couplings", "method": {"name": "r²SCAN+rVV10", "program": "dft", "known_error": "In our tests on 74 crystals, 83 quadrupole couplings of various elements lay typically 10% from the measured ones, and within 25% four times in five, though small ones can be far off."}, "notes": ["The gradients are for atoms at rest. Vzz is the tensor's principal value of largest size. A coupling is the size of eQVzz/h, for the isotope's tabulated quadrupole moment Q (Stone, IAEA, INDC(NDS)-0833, 2021). A site's number counts its element's sites in the structure's order.", "The remaining notes are on the crystal's structure and ground state.", "The gap in r²SCAN+rVV10 is typically 20 to 30% too narrow, by our tests."], "values": {"sites": {"Sc": {"Vzz_1e21_V_per_m2": -1.68, "asymmetry": 0.62, "Vzz_axis": "at 16° to its shortest bond (to S)", "isotope": "45Sc", "quadrupole_coupling_size_MHz": 8.93, "highest_NQR_line_MHz": 1.84}, "P": {"Vzz_1e21_V_per_m2": -1.53, "asymmetry": 0.38}, "Se1": {"Vzz_1e21_V_per_m2": 41.0, "asymmetry": 0.11}, "Se2": {"Vzz_1e21_V_per_m2": 43.6, "asymmetry": 0.09}, "S1": {"Vzz_1e21_V_per_m2": 16.5, "asymmetry": 0.15, "isotope": "33S", "quadrupole_coupling_size_MHz": 27.7, "highest_NQR_line_MHz": 13.9}, "S2": {"Vzz_1e21_V_per_m2": 16.7, "asymmetry": 0.17, "isotope": "33S", "quadrupole_coupling_size_MHz": 28.1, "highest_NQR_line_MHz": 14.1}}}, "structure": {"cell": {"a": 6.354, "b": 6.606, "c": 6.871, "alpha": 86.88, "beta": 89.64, "gamma": 80.6}, "sites": [["Sc", "2i", 0.2081, 0.19, 0.062], ["P", "2i", 0.3057, 0.769, 0.8077], ["Se", "2i", 0.1092, 0.5264, 0.7731], ["Se", "2i", 0.4174, 0.2622, 0.3793], ["S", "2i", 0.0745, 0.0243, 0.7521], ["S", "2i", 0.406, 0.7862, 0.09]], "relaxed_in": "r²SCAN+rVV10", "starting_structure": "a calculated one from the Open Quantum Materials Database"}, "ground_state": {"method": "r²SCAN+rVV10", "program": "dft", "energy_above_hull_meV_per_atom": 5, "magnetic_order": "none"}, "run_times": {"this_property": ["r²SCAN+rVV10 single point with electric field gradients (12 atoms, 144 k-points): 12 s on 16 vCPUs (AMD EPYC)."]}}